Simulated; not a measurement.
{"formula": "CeCuPb", "space_group": "P6_3/mmc", "property": "magnetic ground state among collinear orders", "method": {"name": "r²SCAN", "program": "dft", "known_error": "On compounds of Ce, Yb and the actinides in our tests, it told rightly whether a magnet has a net moment or is an antiferromagnet in 29 of 41, and gave moments to 30 of 43 that have no magnetic order."}, "notes": ["The moments are spins alone, and a site's is that within a sphere whose radius is about 0.4 of its atom's shortest bond.", "The values with spin–orbit coupling rest on a further run, with no atom moved and the spins started along c. All the others leave it out. A small change in Ce's spin doesn't show that the coupling matters little.", "r²SCAN leaves the 4f electron of trivalent Ce at the Fermi level, which can make an insulator a metal. A partly filled 4f shell has several states in r²SCAN, and a calculation can end in one that is up to 0.1 eV per atom above the lowest.", "r²SCAN can give a metal moments that are too large, or that the real one lacks, and can choose the wrong order.", "The moment on Ce is the spin alone, without the orbital moment, which opposes the spin and is usually larger."], "caution": "Some of these results are doubtful; see the notes after them.", "values": {"magnetic_order": "antiferromagnetic", "kind_of_order_is_decided_in_this_method": false, "net_moment_μB_per_formula_unit": 0.0, "site_moments_μB": {"Ce": [1.07, -1.07]}, "with_spin_orbit": {"sizes_of_spin_moments_μB": {"Ce": 1.06}}, "without_it_on_the_same_k_points": {"sizes_of_spin_moments_μB": {"Ce": 1.07}}, "list_of_orders": [{"order": "the ground state's order (spins opposed in none of the Ce–Ce pairs at 4.00 Å and 2/3 at 4.64 Å)", "energy_meV_per_magnetic_atom": -4.7}, {"order": "spins opposed in half of the Ce–Ce pairs at 4.00 Å and 2/3 at 4.64 Å", "energy_meV_per_magnetic_atom": -0.1}, {"order": "parallel spins", "energy_meV_per_magnetic_atom": 0}, {"order": "spins opposed in all of the Ce–Ce pairs at 4.00 Å and 2/3 at 4.64 Å", "energy_meV_per_magnetic_atom": 0.0}]}, "structure": {"cell": {"a": 4.617, "c": 8.194}, "sites": [["Ce", "2a", 0, 0, 0], ["Cu", "2c", "1/3", "2/3", 0.25], ["Pb", "2d", "1/3", "2/3", 0.75]], "relaxed_in": "r²SCAN", "starting_structure": "a calculated one from the Open Quantum Materials Database"}, "ground_state": {"method": "r²SCAN", "program": "dft", "energy_above_hull_meV_per_atom": 45}, "notes_on_the_results": {"notes": ["By their coarse meshes of k-points, the list's energies can be several meV off.", "The crystal lies 45 meV per atom above another structure of this formula, one from OQMD in space group F-43m.", "The magnetic order is undecided, since the lowest states are too close to rank with confidence. One of them has a net moment of 1.1 μB per formula unit, and the values are for another. Spins are parallel out to 4.10 Å, and opposed in 2/3 of the Ce–Ce pairs at 4.62 Å and in 2/3 at 6.17 Å. The spins form alternating (100) layers, 4.0 Å apart.", "This is the lowest state found from seven collinear starts. The list's distances and energies, per Ce, are from rougher runs with fewer k-points, on the structure to which parallel spins first relaxed. With the two compared states relaxed and with the full k-points, this state lies 2.1 meV per Ce below parallel spins. The list leaves out further states, from +0.3 up.", "Spin–orbit coupling takes the ground state's density of states at the Fermi level from 0.13 to 0.15 per eV per atom."]}}